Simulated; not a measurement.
{"formula": "NaCoZr2F11", "space_group": "C2/m", "property": "electric field gradients and quadrupole couplings", "method": {"name": "r²SCAN+U (U = 2.3 eV on Co)", "program": "dft", "known_error": "In our tests on 74 crystals, none a known magnet or with a U, 83 quadrupole couplings lay typically 10% from the measured ones, but small ones can be far off, and in four salts with nearly degenerate d orbitals Fe's Mössbauer splittings were mostly 1.6 to 3 times too large."}, "notes": ["The gradients are for atoms at rest. Vzz is the tensor's principal value of largest size. A coupling is the size of eQVzz/h, for the isotope's tabulated quadrupole moment Q (Stone, IAEA, INDC(NDS)-0833, 2021). A site's number counts its element's sites in the structure's order.", "The gradients are those of the magnetic state, whose order, uneven filling of the orbitals or slight distortion can give a site a gradient or an asymmetry that the structure's symmetry forbids. Where it makes a site's atoms differ, the largest is given. An NQR line leaves out the hyperfine field of that order, which would split it.", "The remaining notes are on the crystal's structure and ground state.", "In our tests on five chlorides and bromides, the gap in r²SCAN with a U was up to 1.5 eV too narrow. We have tested no fluoride, whose gap may be several eV too narrow.", "r²SCAN+U can choose the wrong magnetic order, or give one to a crystal that really has none."], "caution": "Some of these results are doubtful; see the notes after them.", "values": {"sites": {"Na": {"Vzz_1e21_V_per_m2": 1.79, "asymmetry": 0.08, "Vzz_axis": "at 89° to its shortest bond (to F)", "isotope": "23Na", "quadrupole_coupling_size_MHz": 4.51, "highest_NQR_line_MHz": 2.26}, "Co": {"Vzz_1e21_V_per_m2": -9.23, "asymmetry": 0.31, "isotope": "59Co", "quadrupole_coupling_size_MHz": 93.8, "highest_NQR_line_MHz": 19.9}, "Zr": {"Vzz_1e21_V_per_m2": 6.0, "asymmetry": 0.89, "isotope": "91Zr", "quadrupole_coupling_size_MHz": 25.5, "highest_NQR_line_MHz": 6.88}, "F1": {"Vzz_1e21_V_per_m2": 9.05, "asymmetry": 0.64}, "F2": {"Vzz_1e21_V_per_m2": 5.04, "asymmetry": 0.23}, "F3": {"Vzz_1e21_V_per_m2": 7.04, "asymmetry": 0.0}, "F4": {"Vzz_1e21_V_per_m2": 2.59, "asymmetry": 0.14}, "F5": {"Vzz_1e21_V_per_m2": 7.86, "asymmetry": 0.1}}}, "structure": {"cell": {"a": 9.134, "b": 6.704, "c": 7.792, "beta": 116.32}, "sites": [["Na", "2a", 0, 0, 0], ["Co", "2c", 0, 0, 0.5], ["Zr", "4i", 0.4943, 0, 0.7646], ["F", "2d", 0, 0.5, 0.5], ["F", "4g", 0, 0.328, 0], ["F", "4i", 0.2467, 0, 0.6502], ["F", "4i", 0.2672, 0, 0.1078], ["F", "8j", 0.0167, 0.2039, 0.3109]], "relaxed_in": "r²SCAN+U (U = 2.3 eV on Co)", "starting_structure": "a measured one from the Crystallography Open Database"}, "ground_state": {"method": "r²SCAN+U", "program": "dft", "energy_above_hull_meV_per_atom": 6, "magnetic_order": "antiferromagnetic", "kind_of_order_is_decided_in_this_method": false}, "notes_on_the_results": {"notes": ["Where the asymmetry is near 1, Vzz's sign and axis say little.", "The remaining notes are on the crystal's structure and ground state.", "The magnetic order is undecided, since the lowest states are too close to rank with confidence.", "The gap depends on the order: in r²SCAN+U and on the same k-points, another state, with a net moment of 3.0 μB per formula unit, has a gap that is 0.06 eV narrower.", "The electrons with a U may settle in several states, and this is the lowest that a search found in this cell."]}, "run_times": {"this_property": ["r²SCAN+U single point with electric field gradients (30 atoms, 96 k-points, spin-polarised): 68 s on 16 vCPUs (AMD EPYC)."]}}